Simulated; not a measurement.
{"formula": "Sc6GeAs2Se3", "space_group": "C2/m", "property": "electric field gradients and quadrupole couplings", "method": {"name": "r²SCAN", "program": "dft", "known_error": "In our tests on 74 crystals, 83 quadrupole couplings of various elements lay typically 10% from the measured ones, and within 25% four times in five, though small ones can be far off."}, "notes": ["The gradients are for atoms at rest. Vzz is the tensor's principal value of largest size. A coupling is the size of eQVzz/h, for the isotope's tabulated quadrupole moment Q (Stone, IAEA, INDC(NDS)-0833, 2021). A site's number counts its element's sites in the structure's order."], "caution": "Some of these results are doubtful; see the notes after them.", "values": {"sites": {"Sc1": {"Vzz_1e21_V_per_m2": -0.94, "asymmetry": 0.22, "isotope": "45Sc", "quadrupole_coupling_size_MHz": 4.98, "highest_NQR_line_MHz": 1.06}, "Sc2": {"Vzz_1e21_V_per_m2": 0.17, "asymmetry": 0.17, "isotope": "45Sc", "quadrupole_coupling_size_MHz": 0.914, "highest_NQR_line_MHz": 0.195}, "Sc3": {"Vzz_1e21_V_per_m2": 0.9, "asymmetry": 0.34, "isotope": "45Sc", "quadrupole_coupling_size_MHz": 4.78, "highest_NQR_line_MHz": 1.01}, "Ge": {"Vzz_1e21_V_per_m2": -0.38, "asymmetry": 0.49, "isotope": "73Ge", "quadrupole_coupling_size_MHz": 1.81, "highest_NQR_line_MHz": 0.295}, "As": {"Vzz_1e21_V_per_m2": 0.37, "asymmetry": 0.17, "Vzz_axis": "at 53° to its shortest bond (to Sc)", "isotope": "75As", "quadrupole_coupling_size_MHz": 2.81, "highest_NQR_line_MHz": 1.41}, "Se1": {"Vzz_1e21_V_per_m2": -0.62, "asymmetry": 0.6}, "Se2": {"Vzz_1e21_V_per_m2": -0.29, "asymmetry": 0.09}}}, "structure": {"cell": {"a": 16.931, "b": 3.868, "c": 7.774, "beta": 103.67}, "sites": [["Sc", "4i", 0.162, 0, 0.0885], ["Sc", "4i", 0.1696, 0, 0.5758], ["Sc", "4i", 0.4979, 0, 0.7597], ["Ge", "2a", 0, 0, 0], ["As", "4i", 0.3332, 0, 0.6663], ["Se", "2c", 0, 0, 0.5], ["Se", "4i", 0.3323, 0, 0.1674]], "relaxed_in": "r²SCAN", "starting_structure": "a calculated one from the Alexandria database"}, "ground_state": {"method": "r²SCAN", "program": "dft", "energy_above_hull_meV_per_atom": 2, "magnetic_order": "none"}, "notes_on_the_results": {"notes": ["At As, a coarser mesh of k-points changes the gradient by 7%.", "By Löwdin's projections, As's p orbital along the axis of Vzz holds 1.41 electrons, and the two across it 1.38 each on average. These counts move charge from anions to cations, so they compare only between sites with like neighbours, and to about 0.03 electron. In our tests an imbalance of under 0.2 electron followed the gradient poorly.", "At Sc1, Sc2, Sc3, Ge, Se1 and Se2, a coarser mesh of k-points may change the gradient by up to a quarter, or by 0.04 × 10²¹ V/m² where it is small."]}, "run_times": {"this_property": ["r²SCAN single point with electric field gradients, 2 runs (12 atoms): 23 s (405 k-points) and 29 s (864 k-points) on 16 vCPUs (AMD EPYC).", "r²SCAN single point (12 atoms, 405 k-points): 26 s on 16 vCPUs (AMD EPYC).", "Together these used 21 vCPU-minutes."]}}